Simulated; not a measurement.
{"formula": "CuAsS", "space_group": "R-3m", "property": "orbital make-up of the electronic states", "method": {"name": "r²SCAN+rVV10, with Löwdin's projections of the states", "program": "our DFT code", "known_error": "In our tests on 61 crystals, our DFT code and VASP agreed within 0.05 eV on a centre and 1 point on a share nine times in ten, but another choice of orbitals often changes a share by 10 to 60% of itself, and typically moves a centre by 0.1 eV, or by 0.3 for an early metal's d and 0.7 for a metal's p."}, "notes": ["Our DFT code projects the states on free atoms' orbitals, made orthogonal by Löwdin's method, and our own script averages over energy, so counts and shares are approximate.", "A shell's centre is the mean energy of the middle 80% of its filled states, over all its element's atoms, and its marks are the means around their 10% and 90% points. Its count includes its share of the bonds, so a formally empty shell has one too.", "Energies are from the Fermi level, and states are counted down to −12 eV, or −17 for As 4s, As 4p and S 3p. A shell may have gaps between its marks, so its centre is a mean and needn't be a level. Weight in a distant band can pull a mark far out, and the centre too.", "Densities of states are of both spins, and are converged to about 5%, except beside narrow peaks and in dips. Those at the Fermi level are averaged over about 0.1 eV, so beside a steep edge they take in its tail.", "The rest of the states lies in shells that aren't named, such as most elements' outer s, or in no orbital, as between the atoms. Most metals' empty p shells aren't projected on, so their neighbours' counts and shares take in part of that weight."], "values": {"filled_shells": {"Cu 3d": {"electrons_per_atom": 9.5, "centre_eV": -2.83, "lower_mark_eV": -4.6, "upper_mark_eV": -1.2}, "As 4s": {"electrons_per_atom": 1.8, "centre_eV": -10.41, "lower_mark_eV": -13.8, "upper_mark_eV": -4.2}, "As 4p": {"electrons_per_atom": 3.1, "centre_eV": null, "lower_mark_eV": null, "upper_mark_eV": -1.0}, "S 3p": {"electrons_per_atom": 4.8, "centre_eV": -3.64, "lower_mark_eV": -5.8, "upper_mark_eV": -0.5}}, "states_at_the_fermi_level_per_eV_per_atom": 0.66, "mean_states_per_eV_per_atom_in_ranges_from_the_fermi_level": {"−1.5 to 0 eV": 0.69, "−0.3 to 0 eV": 0.75, "0 to 0.3 eV": 0.52, "0 to 1.5 eV": 0.22}, "shares_at_the_fermi_level_percent": {"S 3p": 51, "Cu 3d": 34, "As 4p": 10, "As 4s": 2, "the rest": 3}, "states_at_the_fermi_level_per_eV_per_atom_of_its_element": {"Cu 3d": 0.67, "As 4s": 0.043, "As 4p": 0.19, "S 3p": 1.01}}, "structure": {"cell": {"a": 3.668, "c": 28.765}, "sites": [["Cu", "6c", 0, 0, 0.1959], ["As", "6c", 0, 0, 0.3563], ["S", "6c", 0, 0, 0.1127]], "relaxed_in": "r²SCAN+rVV10", "starting_structure": "a calculated one from the Alexandria database"}, "ground_state": {"method": "r²SCAN+rVV10", "program": "our DFT code", "energy_above_hull_meV_per_atom": 93, "magnetic_order": "none"}, "notes_on_the_results": {"notes": ["Part of As 4p lies far down, among the s bands, which pull its lower mark down to −9.3 eV, and can pull its centre too, which comes out at −3.40 eV, so neither is given as a value.", "Within 1.5 eV of the Fermi level the density of states, per eV and atom and averaged over about 0.1 eV, is highest (0.85) at the lower end of that range. Within 1.5 eV of the Fermi level it is lowest (0.007) at the upper end of that range.", "The remaining notes are on the crystal's structure and ground state.", "The crystal's relaxation began in space group C2/m with 6 atoms in the primitive cell, and ended within 0.03 Å of the higher symmetry of space group R-3m.", "The crystal lies 93 meV per atom above another structure of this formula, a measured one (COD 2217766) in space group Pnma."]}, "run_times": {"this_property": ["Our DFT code, r²SCAN+rVV10 single point with density of states (6 atoms, 11×11×11 k-mesh, 21×21×21 k-mesh for the density of states): 38 s on 16 vCPUs (AMD EPYC)."]}}